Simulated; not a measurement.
{"formula": "C13H13N5O", "space_group": "P-1", "property": "orbital make-up of the electronic states", "method": {"name": "r²SCAN+rVV10, with Löwdin's projections of the states", "program": "our DFT code", "known_error": "In our tests on 61 crystals, our DFT code and VASP agreed within 0.05 eV on a centre and 1 point on a share nine times in ten, but another choice of orbitals often changes a share by 10 to 60% of itself, and typically moves a centre by 0.1 eV, or by 0.3 for an early metal's d and 0.7 for a metal's p."}, "notes": ["Our DFT code projects the states on free atoms' orbitals, made orthogonal by Löwdin's method, and our own script averages over energy, so counts and shares are approximate.", "A shell's centre is the mean energy of the middle 80% of its filled states, over all its element's atoms, and its marks are the means around their 10% and 90% points. Its count includes its share of the bonds, so a formally empty shell has one too.", "Energies are from the valence-band top, and states are counted down to −12 eV. A shell may have gaps between its marks, so its centre is a mean and needn't be a level. Weight in a distant band can pull a mark far out, and the centre too.", "The shares of the highest filled and the lowest empty state are means over any states that are degenerate with them. Those within 0.3 eV can differ, since a flatter band nearby can outweigh that state.", "The rest of the states lies in shells that aren't named, such as most elements' outer s, or in no orbital, as between the atoms.", "The remaining notes are on the crystal's structure and ground state.", "In a crystal of molecules, the gap in r²SCAN+rVV10 was typically 35 to 45% narrower than by G₀W₀ in our tests."], "caution": "Some of these results are doubtful; see the notes after them.", "values": {"filled_shells": {"C 2p": {"electrons_per_atom": 2.7, "centre_eV": -5.36, "lower_mark_eV": -9.7, "upper_mark_eV": -1.2}, "H 1s": {"electrons_per_atom": 0.7, "centre_eV": -6.13, "lower_mark_eV": -10.3, "upper_mark_eV": -3.1}, "O 2p": {"electrons_per_atom": 4.1, "centre_eV": -4.58, "lower_mark_eV": -8.0, "upper_mark_eV": -1.1}, "N 2p": {"electrons_per_atom": 3.7, "centre_eV": -4.81, "lower_mark_eV": -10.4, "upper_mark_eV": -1.1}}, "shares_within_0.3_eV_of_the_valence_band_top_percent": {"C 2p": 53, "N 2p": 32, "O 2p": 11, "H 1s": 2, "the rest": 2}, "shares_within_0.3_eV_of_the_conduction_band_bottom_percent": {"C 2p": 64, "N 2p": 29, "H 1s": 1, "the rest": 6}, "shares_of_the_highest_filled_state_percent": {"C 2p": 68, "O 2p": 20, "N 2p": 8, "H 1s": 2, "the rest": 2}, "shares_of_the_lowest_empty_state_percent": {"C 2p": 66, "N 2p": 25, "H 1s": 2, "the rest": 6}}, "structure": {"cell": {"a": 7.228, "b": 7.939, "c": 9.927, "alpha": 78.41, "beta": 85.08, "gamma": 82.68}, "sites": [["C", "2i", 0.0196, 0.2226, 0.3635], ["C", "2i", 0.1053, 0.0114, 0.6848], ["C", "2i", 0.1437, 0.7488, 0.5514], ["C", "2i", 0.1752, 0.7933, 0.0541], ["C", "2i", 0.224, 0.5315, 0.9006], ["C", "2i", 0.2513, 0.4972, 0.0413], ["C", "2i", 0.2585, 0.3982, 0.8266], ["C", "2i", 0.2788, 0.861, 0.5449], ["C", "2i", 0.3071, 0.3279, 0.1095], ["C", "2i", 0.3288, 0.2885, 0.2624], ["C", "2i", 0.3232, 0.2318, 0.8914], ["C", "2i", 0.3445, 0.1983, 0.0326], ["C", "2i", 0.3602, 0.6785, 0.4071], ["H", "2i", 0.0368, 0.8074, 0.0136], ["H", "2i", 0.0839, 0.1204, 0.7372], ["H", "2i", 0.1427, 0.4289, 0.3917], ["H", "2i", 0.1738, 0.8717, 0.1325], ["H", "2i", 0.1744, 0.6607, 0.8492], ["H", "2i", 0.2328, 0.426, 0.7177], ["H", "2i", 0.278, 0.8344, 0.9703], ["H", "2i", 0.3533, 0.1281, 0.8337], ["H", "2i", 0.383, 0.1524, 0.2923], ["H", "2i", 0.3883, 0.068, 0.0859], ["H", "2i", 0.4304, 0.3659, 0.2881], ["H", "2i", 0.4415, 0.6199, 0.3289], ["H", "2i", 0.4606, 0.1286, 0.5769], ["O", "2i", 0.227, 0.6193, 0.1206], ["N", "2i", 0.0348, 0.0859, 0.2993], ["N", "2i", 0.1576, 0.3232, 0.3457], ["N", "2i", 0.1973, 0.6345, 0.4637], ["N", "2i", 0.2683, 0.9935, 0.6118], ["N", "2i", 0.4176, 0.8126, 0.4533]], "relaxed_in": "r²SCAN+rVV10", "starting_structure": "a measured one from the Crystallography Open Database"}, "ground_state": {"method": "r²SCAN+rVV10", "program": "our DFT code", "energy_above_hull_meV_per_atom": 190, "magnetic_order": "none"}, "notes_on_the_results": {"notes": ["What a shell has below the lowest energy that is counted, as in the 2s bands of N, O and F, is left out, so its count can be short. That limit may run through a band here, so the marks and centres of H 1s and N 2p may depend on it."]}, "run_times": {"this_property": ["Our DFT code, r²SCAN+rVV10 single point with density of states (64 atoms, 48 k-points, 336-point k-mesh for the density of states): 2.4 min on 16 vCPUs (AMD EPYC)."]}}